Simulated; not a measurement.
{"formula": "SrMgZn4", "space_group": "F-43m", "property": "relaxed structure and formation energy", "method": {"name": "r²SCAN", "program": "dft", "known_error": "On alloys and other crystals with few anions or none in our tests, it missed measured formation enthalpies by 0.05 eV per atom and volumes by 1.5% on average. Its competing phases and elements may have used any of our builds. Put on one zero, their energies agreed within 0.13 meV per atom in nine of ten, but about one magnetic run in fifty ended in another state."}, "notes": ["A learned potential took the relaxation's first steps, and DFT finished it. No distortion of lower symmetry was looked for, except any that an order of spins or orbitals brings, so the crystal may be unstable against one.", "The hull is built from a list of measured and predicted phases of these elements, in the same method. Most of those were relaxed by a learned potential and then loosely by DFT, which in a few left the potential's cell as it was.", "The states at the Fermi level are averaged over about 0.1 eV.", "The formation energy is relative to fcc Sr (ferromagnetic in r²SCAN, unlike the real metal; the moments lower that metal by about 8 meV per Sr atom), hcp Mg and hcp Zn.", "Our list of phases has no other structure of this formula, so none was compared."], "caution": "Some of these results are doubtful; see the notes after them.", "structure": {"cell": {"a": 7.74}, "sites": [["Sr", "4a", 0, 0, 0], ["Mg", "4c", 0.25, 0.25, 0.25], ["Zn", "16e", 0.6246, 0.6246, 0.6246]], "relaxed_in": "r²SCAN", "before_relaxation": {"source": "a calculated one from the Alexandria database", "space_group": "F-43m", "cell": {"a": 7.832}, "sites": [["Sr", "4a", 0, 0, 0], ["Mg", "4c", 0.25, 0.25, 0.25], ["Zn", "16e", 0.6247, 0.6247, 0.6247]]}}, "values": {"formation_energy_eV_per_atom": -0.134, "energy_above_hull_meV_per_atom": 92, "cohesive_energy_eV_per_atom": 1.7, "band_gap_eV": 0.0, "states_at_fermi_level_per_eV_per_atom": 0.38, "unenhanced_sommerfeld_coefficient_mJ_per_K2_per_mol_of_atoms": 0.9, "density_g_per_cm3": 5.35, "volume_Å3_per_atom": 19.32, "magnetic_order": "none", "dimensions_of_bonding": 3, "is_polar": false, "nearest_neighbours_Å": {"Zn–Zn": 2.73, "Mg–Zn": 3.21, "Sr–Zn": 3.21}, "neighbours": {"Sr": "12 Zn at 3.21 Å and 4 Mg at 3.35 Å", "Mg": "12 Zn at 3.21 Å and 4 Sr at 3.35 Å", "Zn": "6 Zn (3 at 2.73 and 3 at 2.74 Å), 3 Mg at 3.21 Å and 3 Sr at 3.21 Å [icosahedron]"}, "lowest_mixture_of_other_formulas": [{"formula": "SrMgZn5", "space_group": "Pnma", "share_of_atoms": 0.583, "formation_energy_eV_per_atom": -0.232, "structure_is_by_analogy": true}, {"formula": "SrZn5", "space_group": "Pnma", "share_of_atoms": 0.25, "formation_energy_eV_per_atom": -0.26, "structure_is_from": "the Materials Project"}, {"formula": "SrMg2Zn", "space_group": "Cmcm", "share_of_atoms": 0.167, "formation_energy_eV_per_atom": -0.156, "structure_is_from": "Alexandria"}], "energy_above_that_mixture_meV_per_atom": 92}, "notes_on_the_results": {"notes": ["In a separate calculation of its elastic constants at 0 K, a strain lowered the structure's energy, so it came out mechanically unstable. These values are for it undistorted.", "No lower state came from starting with parallel spins."]}, "run_times": {"relaxation_and_ground_state": ["The learned potential PET-MAD, first guess at the structure, which DFT may not use (6 atoms): 12 s on 4 vCPUs (Intel Xeon).", "r²SCAN single point, 5 runs (6 atoms): from 7 s (7×7×7 k-mesh, light settings) to 11 s (7×7×7 k-mesh, spin-polarised, light settings) on 4 vCPUs (Intel Xeon), summing to 47 s.", "r²SCAN relaxation (6 atoms, 7×7×7 k-mesh, 4 steps): 13 s on 4 vCPUs (Intel Xeon).", "r²SCAN single point with band energies (6 atoms, 7×7×7 k-mesh, bands at 72 k-points): 21 s on 4 vCPUs (Intel Xeon).", "Together these used 6.2 vCPU-minutes."]}}